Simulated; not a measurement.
{"formula": "ZrPd7", "space_group": "I4/mmm", "property": "plasma frequency and Fermi velocity", "method": {"name": "r²SCAN", "program": "The DFT code and BoltzTraP2 26.3.1", "known_error": "In our tests on 28 metals, its plasma frequencies missed the measured ones by 13% in the median and were mostly too high, most of all in the magnets Fe and FeSn, at 1.7 and 2.6 times the measured."}, "notes": ["BoltzTraP2 interpolated the bands from 1066 irreducible k-points. The sums over the Fermi surface are at 300 K, without spin–orbit coupling. The plasma frequency is Drude's, unscreened. All electrons are taken to have one mean free path λ, which isn't calculated. Correlations that make electrons heavier are left out."], "values": {"plasma_frequency_eV": 4.26, "rms_fermi_velocity_1e5_m_per_s": 4.05, "resistivity_times_mean_free_path_1e-16_ohm_m2": 13.2, "lowest_plasma_frequency_eV": 3.48, "highest_plasma_frequency_eV": 4.59, "resistivity_times_mean_free_path_along_best_axis_1e-16_ohm_m2": 11.5, "resistivity_times_mean_free_path_along_worst_axis_1e-16_ohm_m2": 18.6}, "structure": {"cell": {"a": 3.962, "c": 15.797}, "sites": [["Zr", "2a", 0, 0, 0], ["Pd", "2b", 0, 0, 0.5], ["Pd", "4e", 0, 0, 0.2512], ["Pd", "8g", 0, 0.5, 0.1244]], "relaxed_in": "r²SCAN", "starting_structure": "a calculated one from the Alexandria database"}, "ground_state": {"method": "r²SCAN", "program": "dft", "energy_above_hull_meV_per_atom": 12, "magnetic_order": "none"}, "notes_on_the_results": {"notes": ["The plasma frequency is 4.59 eV in the ab plane and 3.48 along c, with a root mean square of 4.26. On their own k-mesh, these sums have 0.65 states per eV and atom at the Fermi level.", "The resistivity times λ is 11.5 × 10⁻¹⁶ Ω m² in the ab plane and 18.6 along c, with a harmonic mean of 13.2."]}, "run_times": {"this_property": ["r²SCAN single point with band energies, 2 runs (8 atoms, 400 k-points): 14 s (bands at 65 k-points) and 20 s (bands at 161 k-points) on 4 vCPUs (AMD EPYC).", "r²SCAN single point with band energies, 5 runs (8 atoms, 400 k-points): from 6 s (bands at 320 k-points) to 22 s (bands at 1,066 k-points) on 16 vCPUs (AMD EPYC), summing to 74 s.", "BoltzTraP2, band interpolation and Boltzmann transport, 4 runs (8 atoms, 10 bands): from 7 s (65 irreducible k-points) to 14 s (1,066 irreducible k-points) on 4 vCPUs (AMD EPYC), summing to 38 s.", "Together these used 25 vCPU-minutes."]}}